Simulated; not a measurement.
{"formula": "Ni4Rh3Ir2", "space_group": "C2/m", "property": "Mössbauer parameters", "of": {"nucleus": "193Ir"}, "method": {"name": "r²SCAN", "program": "dft", "known_error": "These runs use the DFT code's usual PAW data, as the ground state did."}, "notes": ["The hyperfine field rests on the calculated magnetic order, leaves out its orbital and dipolar parts, which can be as large, and isn't given as a value. It has hardly been tested at this nucleus, and may be several times off.", "Spin–orbit coupling is left out, which can move the gradients at and beside Ir. In our tests it moved some heavy elements' by next to nothing, and Bi's in Bi₂Se₃ by over half.", "The gradients are those of the magnetic state, whose order, uneven filling of the orbitals or slight distortion can give a site a gradient or an asymmetry that the structure's symmetry forbids.", "The remaining notes are on the crystal's structure and ground state.", "The magnetic orders were compared without spin–orbit coupling, which is strong on Rh, and can change which is lowest.", "r²SCAN can give a metal moments that are too large, or that the real one lacks, and can choose the wrong order."], "structure": {"cell": {"a": 13.675, "b": 2.644, "c": 6.337, "beta": 90.08}, "sites": [["Ni", "4i", 0.2227, 0, 0.3386], ["Ni", "4i", 0.4439, 0, 0.6651], ["Rh", "2a", 0, 0, 0], ["Rh", "4i", 0.1113, 0, 0.6585], ["Ir", "4i", 0.3328, 0, 0.9932]], "relaxed_in": "r²SCAN", "starting_structure": "a calculated one from the Alexandria database"}, "values": {"sites": {"Ir": {"isomer_shift_mm_per_s": 0.79, "quadrupole_splitting_mm_per_s": 0.74, "Vzz_1e21_V_per_m2": 4.74, "asymmetry": 0.27, "Vzz_axis": "at 45° to its shortest bond (to Ni)", "contact_hyperfine_field_T": null}}}, "ground_state": {"method": "r²SCAN", "program": "dft", "energy_above_hull_meV_per_atom": 55, "magnetic_order": "ferromagnetic"}, "notes_on_the_results": {"notes": ["The parameters are for atoms at rest. Velocities are for the γ ray of 73 keV. The splitting has the sign of eQVzz, for the ground level's tabulated quadrupole moment Q of +751 mb (Stone, IAEA, INDC(NDS)-0833, 2021).", "At Ir the calculation gives a contact hyperfine field of −27.6 T, counted as positive along the crystal's net spin moment.", "By Löwdin's projections in the DFT code, Ir's d orbitals hold 7.92 electrons, and dxy + dx²−y² − (dxz + dyz)/2 − dz² is −0.14, with z along the axis of Vzz. These counts move charge from anions to cations, so they compare only between sites with like neighbours, and to about 0.03 electron. A positive imbalance makes Vzz more positive, but uneven p orbitals, which aren't counted, often outweigh it.", "The isomer shift is against Ir metal, from the density at the nucleus by a straight line that is fitted to the measured shifts of 7 sites. So few sites make the known error itself unsure, and five of them are complex ions, which we calculated in salts of our own choice."]}, "run_times": {"this_property": ["r²SCAN single point with electric field gradients (9 atoms, 3,920 k-points, spin-polarised): 7.0 min on 16 vCPUs (Intel Xeon).", "r²SCAN single point with electric field gradients on a coarser k-mesh as a check, 3 runs (9 atoms, 1,728 k-points, spin-polarised): 1.8 to 2.0 min each on 16 vCPUs (Intel Xeon), summing to 5.5 min.", "r²SCAN search for the lowest filling of the orbitals with electric field gradients on a coarser k-mesh as a check (9 atoms, 1,728 k-points, spin-polarised): 4.0 min on 16 vCPUs (Intel Xeon).", "r²SCAN single point (9 atoms, 800 k-points, spin-polarised): 52 s on 16 vCPUs (AMD EPYC).", "Together these used 4.6 vCPU-hours."]}}